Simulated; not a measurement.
{"material": "amorphous SiO₂/largely crystalline HfO₂ with an oxide layer of 50% Ce and 50% Po", "family": "dipole layers between amorphous silica and largely crystalline hafnia", "design": {"dopant": "Ce", "codopant": "Po", "share": 50}, "added_cations_1e14_per_cm2": {"Ce": 3.63, "Po": 3.63}, "method": "Learned potentials made this structure. NEP89 quenched the two films, and PET-MAD relaxed them, and then, with every mass set to 25 u, melted the middle of the stack at 5000 K, held it at 3200 K for 4.5 ps, cooled it to 1400 K in 9 ps and then to 100 K, and relaxed it. r²SCAN at 500 eV (PAW, Γ point, dipole correction) then relaxed it for up to 12 steps, towards 0.12 eV/Å. Atoms tagged 0 stayed where the potentials put them, and those tagged 2 moved as one body. The undoped stacks' and crystalline oxides' values were calculated beforehand in the DFT code, with the same PAW files. A threshold shift is the vacuum step of a blank, which is the same stack with a layer of HfO₂, less this stack's.", "check_against_measurements": "This method missed its check: for six elements, differences between mean shifts were 0.32 V off, where 0.25 was allowed and predicting no change gives 0.44. That supports a large change's direction, and not its size. The other quantities are unchecked. No measured shift was compared for Ce. No measured shift was compared for Po.", "limits": "There is no silicon channel, gate metal or fixed charge, and the layer was put at the interface by hand. The potentials have no explicit long-range electrostatics. PET-MAD's energies favour large dipoles more than r²SCAN's do, so it probably exaggerates differences between layers. The slab's free faces can set its gap. The melt's height is fixed by an assumed volume for each oxide, which the added thickness mostly repeats.", "note": "This is one small glass. Its step scatters from glass to glass by 0.6 to 1.2 V, depending on the layer, so only the mean of many is a prediction. A state's shares are as the DFT code divides it among the atoms, and another division would give other shares.", "zero_of_the_shifts": "The blank only adds HfO₂ to HfO₂, which should shift nothing, yet its vacuum step lies 0.26 ± 0.05 V from that of the stack with no layer, for an unknown cause. So the zero of these shifts is unsure by about that much, and those from the blank were mostly more negative than the measured ones.", "threshold_shift_of_all_cells_V": {"mean": -0.741, "standard_error": 0.06, "cells": 122, "mean_from_the_stack_with_no_layer": -0.474}, "r2SCAN": {"vacuum_step_hafnia_less_silica_eV": -1.138, "slab_gap_eV": 1.654, "highest_filled_state_shares": {"O": 0.93, "Si": 0.0, "Hf": 0.02, "Ce": 0.04, "Po": 0.01}, "lowest_empty_state_shares": {"O": 0.04, "Si": 0.0, "Hf": 0.0, "Ce": 0.96, "Po": 0.0}, "threshold_shift_V": -0.201, "largest_force_left_eV_per_angstrom": 0.084, "dopants": {"Ce": {"effective_coordination_number": 5.16, "oxygen_bond_angstrom": 2.233, "share_of_its_oxygens_on_Si": 0.39, "share_of_its_oxygens_on_Hf": 0.57}, "Po": {"effective_coordination_number": 4.47, "oxygen_bond_angstrom": 2.141, "share_of_its_oxygens_on_Si": 0.22, "share_of_its_oxygens_on_Hf": 0.78}}, "Si_O_Si_bridges": 41, "oxygens_on_one_Si": 14, "O_O_bonds": 0}, "structure_from_the_learned_potentials": {"cell_angstrom": [10.5, 10.5, 30.0], "elements": "O Si O O O O Si O O O Si O O O Si O O Si O Si O Si O O O Si O Si Si O Si Si O O O O Si O O O O O Si O O O O O Si Si Si Si O O O O O O O O Si O O Si Si Si O O Si O Si O Hf O O O Hf Hf Hf O O O Hf Hf O O O Hf Hf O O Hf O O O O Hf O O Hf Hf Hf O O O O O O Hf O Hf O O O O O Hf O Hf Hf O Hf O Hf O O O O O O Hf O Hf O O O O O Hf Hf O O O O Ce O O O O Ce Po O Ce O O O O Po O O O O O O O Po Ce Po", "tags": "101011110110010110111010100010111101110000100001001010100100000101101100222222211122122112121111122112221122211121212121212121212211221212111211111111111111111111111111", "positions_angstrom": [[8.419, 0.651, 16.821], [9.276, 6.598, 8.938], [1.43, 10.06, 10.332], [2.996, 5.014, 5.221], [9.428, 3.817, 10.977], [8.527, 6.209, 15.23], [1.936, 6.16, 14.448], [6.197, 5.768, 17.454], [1.563, 6.036, 6.952], [8.495, 6.427, 10.347], [0.097, 0.259, 10.908], [9.256, 2.443, 7.505], [2.486, 1.594, 8.945], [9.278, 10.415, 9.991], [8.118, 1.306, 7.394], [8.106, 1.589, 11.432], [4.18, 4.088, 11.915], [5.619, 5.34, 8.492], [6.434, 8.217, 13.645], [2.79, 0.328, 9.924], [3.848, 0.652, 11.113], [3.418, 9.474, 7.475], [5.332, 10.432, 17.428], [8.483, 7.932, 8.419], [2.211, 9.513, 19.952], [4.455, 5.193, 5.924], [5.246, 6.572, 5.561], [1.819, 4.564, 6.288], [5.131, 10.203, 11.498], [4.248, 5.209, 7.581], [3.391, 8.372, 15.676], [0.404, 3.36, 10.422], [10.474, 10.348, 12.464], [2.571, 5.773, 13.01], [0.328, 7.123, 8.884], [6.115, 5.989, 12.498], [9.274, 9.601, 13.236], [1.61, 4.102, 11.198], [0.644, 3.569, 8.792], [4.739, 2.2, 7.638], [10.146, 8.079, 6.51], [4.772, 8.794, 6.899], [9.869, 7.099, 15.111], [6.522, 4.073, 7.972], [7.016, 1.912, 6.36], [3.622, 9.763, 9.077], [6.17, 6.789, 8.019], [4.922, 8.613, 11.454], [5.922, 2.996, 6.882], [5.887, 7.631, 6.646], [7.808, 0.618, 10.201], [8.675, 8.676, 6.994], [4.056, 9.686, 14.956], [8.685, 10.321, 7.042], [0.478, 1.814, 10.829], [0.257, 4.085, 6.185], [2.465, 3.141, 6.809], [7.296, 2.742, 19.914], [2.119, 8.528, 7.328], [7.323, 1.287, 8.809], [10.026, 3.853, 7.638], [3.101, 0.407, 6.742], [5.366, 3.873, 5.622], [5.608, 4.797, 11.556], [0.922, 7.451, 7.391], [8.262, 3.128, 11.914], [6.502, 10.2, 10.521], [9.201, 5.213, 8.039], [2.61, 4.263, 12.45], [5.434, 5.449, 10.072], [3.167, 1.871, 7.49], [7.318, 8.254, 6.156], [9.655, 2.357, 23.25], [8.3, 9.361, 24.71], [3.049, 5.857, 24.72], [8.299, 5.856, 24.712], [9.668, 5.856, 23.243], [6.998, 4.104, 24.349], [9.667, 9.358, 23.241], [8.546, 3.142, 13.488], [0.62, 7.521, 19.635], [2.011, 5.424, 20.468], [1.753, 7.606, 24.35], [7.004, 7.607, 24.341], [2.724, 9.107, 16.988], [8.241, 0.621, 22.76], [5.85, 2.359, 24.778], [6.886, 0.779, 20.973], [5.956, 7.612, 20.77], [2.991, 4.099, 22.769], [0.016, 7.579, 16.518], [1.745, 0.609, 24.357], [8.367, 8.939, 12.078], [4.961, 4.111, 19.059], [2.275, 3.513, 17.88], [9.992, 2.141, 21.091], [4.224, 9.905, 19.256], [0.597, 2.357, 24.779], [5.52, 4.104, 22.965], [3.488, 0.575, 16.416], [7.161, 4.611, 18.907], [4.415, 5.857, 23.247], [0.272, 4.104, 22.967], [5.86, 5.862, 24.77], [9.785, 5.889, 21.213], [10.239, 3.03, 15.821], [3.004, 7.609, 22.766], [5.519, 0.611, 22.965], [4.403, 2.358, 23.256], [9.958, 9.455, 21.188], [2.637, 7.33, 20.591], [3.173, 0.956, 18.363], [5.861, 9.356, 24.771], [0.198, 0.414, 18.89], [5.53, 7.609, 22.953], [2.066, 2.279, 20.556], [6.998, 0.61, 24.349], [7.374, 6.354, 20.06], [4.415, 9.359, 23.249], [9.243, 7.673, 20.433], [3.041, 2.36, 24.738], [3.458, 2.694, 19.24], [8.242, 4.098, 22.761], [0.872, 0.559, 20.724], [0.608, 5.86, 24.774], [4.979, 1.052, 20.253], [3.049, 9.36, 24.721], [4.316, 8.945, 21.092], [0.271, 0.611, 22.966], [2.99, 0.621, 22.771], [8.505, 2.208, 15.293], [4.464, 6.266, 21.16], [1.746, 4.104, 24.356], [8.292, 2.359, 24.729], [5.404, 4.629, 14.84], [0.282, 7.608, 22.957], [3.549, 7.187, 18.805], [8.255, 7.609, 22.756], [7.214, 9.49, 17.787], [1.696, 3.152, 15.836], [5.835, 8.567, 18.989], [0.607, 9.354, 24.773], [6.969, 9.326, 21.235], [3.916, 2.488, 15.876], [0.399, 4.197, 20.367], [7.788, 0.351, 19.292], [2.405, 3.244, 13.705], [9.212, 4.421, 19.021], [2.318, 7.713, 14.704], [0.551, 8.976, 17.982], [4.114, 5.612, 17.581], [1.691, 1.144, 15.968], [6.904, 7.699, 11.256], [8.811, 8.446, 18.635], [9.726, 8.458, 14.245], [4.486, 7.256, 16.084], [2.363, 5.181, 15.664], [8.818, 2.025, 18.49], [5.59, 0.399, 12.892], [7.195, 8.445, 16.119], [0.339, 6.091, 14.299], [7.716, 3.235, 17.185], [8.441, 0.239, 14.108], [6.488, 1.949, 15.063], [6.753, 3.668, 11.564], [6.397, 9.986, 14.635], [6.508, 6.479, 15.067], [4.924, 2.827, 14.138]]}, "structure_after_r2SCAN": {"cell_angstrom": [10.5, 10.5, 30.0], "elements": "O Si O O O O Si O O O Si O O O Si O O Si O Si O Si O O O Si O Si Si O Si Si O O O O Si O O O O O Si O O O O O Si Si Si Si O O O O O O O O Si O O Si Si Si O O Si O Si O Hf O O O Hf Hf Hf O O O Hf Hf O O O Hf Hf O O Hf O O O O Hf O O Hf Hf Hf O O O O O O Hf O Hf O O O O O Hf O Hf Hf O Hf O Hf O O O O O O Hf O Hf O O O O O Hf Hf O O O O Ce O O O O Ce Po O Ce O O O O Po O O O O O O O Po Ce Po", "tags": "101011110110010110111010100010111101110000100001001010100100000101101100222222211122122112121111122112221122211121212121212121212211221212111211111111111111111111111111", "positions_angstrom": [[8.345, 0.49, 16.804], [9.276, 6.598, 8.938], [1.449, 10.055, 10.338], [2.996, 5.014, 5.221], [9.472, 3.818, 11.032], [8.568, 6.162, 15.147], [1.984, 6.063, 14.438], [6.23, 5.57, 17.426], [1.563, 6.036, 6.952], [8.498, 6.409, 10.342], [0.115, 0.249, 10.917], [9.256, 2.443, 7.505], [2.486, 1.594, 8.945], [9.292, 10.408, 10.0], [8.118, 1.306, 7.394], [8.136, 1.588, 11.438], [4.233, 3.996, 11.893], [5.619, 5.34, 8.492], [6.505, 8.163, 13.611], [2.803, 0.33, 9.927], [3.874, 0.652, 11.109], [3.418, 9.474, 7.475], [5.384, 10.28, 17.448], [8.483, 7.932, 8.419], [2.178, 9.283, 19.916], [4.455, 5.193, 5.924], [5.246, 6.572, 5.561], [1.819, 4.564, 6.288], [5.143, 10.187, 11.512], [4.248, 5.209, 7.581], [3.477, 8.234, 15.704], [0.428, 3.355, 10.427], [10.523, 10.344, 12.479], [2.678, 5.676, 13.029], [0.328, 7.123, 8.884], [6.104, 5.947, 12.512], [9.345, 9.564, 13.257], [1.664, 4.067, 11.185], [0.644, 3.569, 8.792], [4.739, 2.2, 7.638], [10.146, 8.079, 6.51], [4.772, 8.794, 6.899], [9.934, 7.016, 15.06], [6.522, 4.073, 7.972], [7.016, 1.912, 6.36], [3.622, 9.763, 9.077], [6.17, 6.789, 8.019], [4.924, 8.601, 11.444], [5.922, 2.996, 6.882], [5.887, 7.631, 6.646], [7.826, 0.622, 10.207], [8.675, 8.676, 6.994], [4.168, 9.54, 14.991], [8.685, 10.321, 7.042], [0.483, 1.806, 10.824], [0.257, 4.085, 6.185], [2.465, 3.141, 6.809], [7.274, 2.492, 19.869], [2.119, 8.528, 7.328], [7.323, 1.287, 8.809], [10.026, 3.853, 7.638], [3.101, 0.407, 6.742], [5.366, 3.873, 5.622], [5.635, 4.758, 11.553], [0.922, 7.451, 7.391], [8.302, 3.115, 11.953], [6.536, 10.195, 10.562], [9.201, 5.213, 8.039], [2.671, 4.177, 12.439], [5.454, 5.429, 10.076], [3.167, 1.871, 7.49], [7.318, 8.254, 6.156], [9.628, 2.084, 23.237], [8.273, 9.088, 24.698], [3.022, 5.584, 24.708], [8.273, 5.583, 24.699], [9.641, 5.583, 23.23], [6.971, 3.831, 24.336], [9.641, 9.085, 23.229], [8.531, 3.104, 13.54], [0.627, 7.257, 19.638], [2.068, 5.132, 20.383], [1.726, 7.333, 24.337], [6.978, 7.334, 24.329], [2.826, 8.962, 17.028], [8.214, 0.348, 22.747], [5.823, 2.086, 24.765], [6.873, 0.539, 20.972], [5.951, 7.37, 20.751], [2.965, 3.826, 22.756], [0.104, 7.365, 16.492], [1.718, 0.336, 24.344], [8.454, 8.884, 12.104], [4.962, 3.896, 19.001], [2.328, 3.304, 17.846], [9.945, 1.868, 21.062], [4.202, 9.655, 19.219], [0.57, 2.084, 24.767], [5.494, 3.832, 22.952], [3.574, 0.458, 16.412], [7.179, 4.357, 18.85], [4.388, 5.584, 23.235], [0.245, 3.831, 22.954], [5.833, 5.589, 24.757], [9.798, 5.631, 21.202], [10.276, 2.846, 15.898], [2.977, 7.336, 22.753], [5.492, 0.338, 22.953], [4.376, 2.085, 23.244], [9.954, 9.183, 21.169], [2.65, 7.034, 20.574], [3.185, 0.76, 18.345], [5.834, 9.082, 24.759], [0.172, 0.212, 18.88], [5.503, 7.336, 22.941], [2.034, 2.024, 20.531], [6.971, 0.337, 24.336], [7.391, 6.135, 20.018], [4.388, 9.086, 23.237], [9.237, 7.407, 20.399], [3.014, 2.087, 24.725], [3.456, 2.477, 19.251], [8.215, 3.825, 22.748], [0.841, 0.301, 20.726], [0.581, 5.588, 24.761], [4.962, 0.804, 20.254], [3.022, 9.087, 24.709], [4.285, 8.673, 21.052], [0.244, 0.338, 22.954], [2.963, 0.348, 22.758], [8.501, 2.124, 15.342], [4.473, 6.001, 21.136], [1.72, 3.831, 24.344], [8.265, 2.086, 24.716], [5.431, 4.499, 14.845], [0.255, 7.335, 22.944], [3.542, 6.95, 18.775], [8.228, 7.336, 22.743], [7.228, 9.297, 17.814], [1.73, 2.995, 15.822], [5.833, 8.339, 18.966], [0.58, 9.081, 24.76], [6.948, 9.083, 21.222], [3.987, 2.377, 15.867], [0.397, 3.934, 20.395], [7.832, 0.108, 19.323], [2.459, 3.133, 13.668], [9.224, 4.15, 19.034], [2.382, 7.609, 14.729], [0.618, 8.724, 18.02], [4.174, 5.389, 17.557], [1.789, 0.997, 15.882], [6.927, 7.69, 11.285], [8.866, 8.233, 18.604], [9.823, 8.446, 14.297], [4.538, 7.081, 16.082], [2.35, 5.051, 15.649], [8.835, 1.788, 18.504], [5.599, 0.336, 12.925], [7.178, 8.343, 16.095], [0.394, 6.044, 14.188], [7.743, 3.085, 17.168], [8.496, 0.188, 14.12], [6.488, 1.803, 15.045], [6.803, 3.66, 11.574], [6.473, 9.905, 14.641], [6.522, 6.384, 15.009], [4.964, 2.716, 14.123]]}, "run_times": ["melt and quench of 2 cells with the learned potential PET-MAD, 64 runs (168 atoms): 2,161 to 6,933 s each on 4 vCPUs (AMD EPYC, Intel Xeon).", "r²SCAN relaxation, 127 runs (168 atoms): 713 to 6,654 s each on 16 vCPUs (AMD EPYC, Intel Xeon).", "HSE06 single point, 4 runs (168 atoms): 959 to 1,657 s each on 16 vCPUs (AMD EPYC, Intel Xeon).", "r²SCAN relaxation, with no result as it passed its time limit: 21,604 s on 16 vCPUs (Intel Xeon)."]}